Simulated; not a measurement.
{"title": "On YF₃(010), one Y atom takes 1 Cl in exchange for the surface's halide", "sort": "ligand exchange", "process": "A model of a step in thermal atomic layer etching. Materials and reagents are varied systematically, so this pair needn't be a known or workable etch.", "surface": "YF₃(010). The reacting atom is one of the top Y atoms, chosen for its low coordination. It starts with 8 F as neighbours, of which no F is terminal.", "notation": "Each energy is that of its equation's right side less the left, so it's negative where energy is released. What isn't in square brackets is a gas.", "series": [{"series": "On fluorides and fluorinated surfaces, a metal atom takes 1 Cl in exchange for the surface's halide", "what_changes": "the surface", "here": "YF₃(010)"}, {"series": "On YF₃(010), one Y atom takes 1 of an anionic ligand in exchange for the surface's halide", "what_changes": "the ligand", "here": "Cl"}, {"series": "On YF₃(010), one Y atom takes one Cl after another", "what_changes": "their number", "here": 1}], "method": {"slab": "The slab was cut from the crystal, at r²SCAN+rVV10's lattice, as a stoichiometric and nonpolar one whose ending the learned potential PET-MAD chose. Both its sides were relaxed in r²SCAN+rVV10 before its lowest atoms were held. For this record DFT relaxed all but the 36 held atoms of the slab's 144 (Y₃₆F₁₀₈), in a periodic cell of 13.02 by 13.46 Å at 71° (1.66 nm²) that is 30 Å high.", "dft": "Plane-wave PAW DFT in our DFT code, with a cutoff of 570 eV (around which the plane waves fade out), the Γ point alone, Gaussian smearing of 0.02 eV and a dipole correction. Each gas is one molecule in a box, at the same cutoff. Structures were converged on r²SCAN+rVV10's own forces, to 0.03 eV/Å unless a doubt says otherwise, by our optimiser, in which a learned potential only chooses the next point. Each energy is then a single point with a search for lower electronic states, magnetic ones included. The values in HSE06-D3(BJ), rev-vdW-DF2, RPBE and ωB97M-V are such single points on r²SCAN+rVV10's structures, and not those methods' own minima or saddles. RPBE has no dispersion term, so can put a state that dispersion binds, as it does a large adsorbed molecule, far too high.", "search": "Each changed surface was searched with the potential PET-MAD-S 1.6, learned from r²SCAN without spin, with D3(BJ) added, in 144 to 480 relaxations from random starts, short hot dynamics, ligands placed anew and hops of anions. Only forms in which every ligand is whole and bonded to the reacting atom, and no other metal atom has moved by over 1.6 Å, were counted. Those counts include a deeper search, from new starts and with more moves of anions, for the surface without its Y atom and 3 F. The vacancy was also searched without the limit on moves, which gained 0.1 eV at most. Molecules' shapes and spins were searched with the learned potential OrbMol-v2. DFT relaxed the lowest one or few of each, and its own lowest is given. A lower form may exist.", "crystal": "The bulk crystal is YF₃ in the space group Pnma, relaxed in r²SCAN+rVV10, with a 4×3×5 mesh of k-points."}, "known_errors": ["This sort missed our check against the temperatures at which chlorosilanes and TiCl₄ begin to etch fluoride powders, which tests only an order. Over 17 cases, the energy of an atom's whole removal from one flat face in r²SCAN+rVV10 put 28 of 38 like pairs (74%) in the measured order, where the mark was 75% and chance gives 50%. Those cases rest on seven slabs, and no other ligand or sort of surface was tested.", "A search with twice the effort and another seed led DFT to a form of one of the changed surfaces over 0.1 eV lower in 11 of 46 repeated cases (by up to 1.33 eV). Those repeats were made without any deeper search. On halides, slabs with 1.5 to 2.1 times the atoms changed 12 cases' energies by 0.076 eV on average (2.1% of their mean size), and by at most 0.22. VASP, on the same structures and where it found the same total moments, changed 26 cases' energies by 0.035 eV on average (1.3% of their mean size), and by at most 0.18. A finer k-mesh changed 24 cases' energies by 0.007 eV on average (0.2% of their mean size), and by at most 0.08.", "With two or more ligands on the atom, one search alone can miss a far lower form. ", "Molecules and crystals passed our check of the changes between like cases, against measured or tabulated enthalpies, which include the vibrations that these energies lack. r²SCAN+rVV10's mean errors, with their shares of the enthalpies' mean size, were 0.17 eV (5%) for 19 sublimations of halides, 0.10 eV (9%) for 13 gaseous dimers and adducts, 0.31 eV (33%) for 9 gas reactions that each exchange two to four F for Cl (half of it from InF₃ alone) and 0.33 eV (35%) for 4 reactions that form gaseous acetylacetonates. In the first two groups its values mostly lie above the enthalpies. On r²SCAN+rVV10's structures the four shares were 4, 8, 50 and 52% in HSE06-D3(BJ); 11, 10, 39 and 46% in rev-vdW-DF2; 43, 42, 41 and 53% in RPBE; 4, 5, 35 and 24% in ωB97M-V.", "Energies are electronic ones, extrapolated to no smearing, with no zero-point, thermal or entropy terms and no spin–orbit coupling. They hold for this slab and coverage, and the slab's size wasn't varied for this case.", "These are differences between minima. No barrier was calculated, nor any decomposition of the ligands, and each gas is the one written molecule, though some would condense or form larger ones."], "values": [{"quantity": "energy to take up the last ligand from its acid", "definition": "[the starting surface] + HCl → [the surface with 1 Cl on its Y atom and 1 F fewer] + HF", "eV": {"r²SCAN+rVV10": 0.12, "HSE06-D3(BJ)": 0.0, "rev-vdW-DF2": 0.16, "RPBE": 0.3, "ωB97M-V": 0.08}, "agreement": "The 4 methods with dispersion span 0.16 eV, or 133% of r²SCAN+rVV10's value. RPBE, without dispersion, has the same sign as r²SCAN+rVV10."}, {"quantity": "energy for the atom to leave with its ligands", "definition": "[the surface with 1 Cl on its Y atom and 1 F fewer] → [the surface without its Y atom and 3 F] + YF₂Cl", "eV": {"r²SCAN+rVV10": 6.45, "HSE06-D3(BJ)": 5.91, "rev-vdW-DF2": 5.51, "RPBE": 3.26, "ωB97M-V": 6.57}, "agreement": "The 4 methods with dispersion agree on the sign, and span 1.06 eV, or 16% of r²SCAN+rVV10's value. RPBE, without dispersion, has the same sign as r²SCAN+rVV10."}, {"quantity": "energy for the atom to leave as its plain halide", "definition": "[the starting surface] → [the surface without its Y atom and 3 F] + YF₃", "eV": {"r²SCAN+rVV10": 6.57, "HSE06-D3(BJ)": 5.97, "rev-vdW-DF2": 5.6, "RPBE": 3.51, "ωB97M-V": 6.66}, "agreement": "The 4 methods with dispersion agree on the sign, and span 1.06 eV, or 16% of r²SCAN+rVV10's value. RPBE, without dispersion, has the same sign as r²SCAN+rVV10."}, {"quantity": "energy of the whole removal from this site", "definition": "[the starting surface] + HCl → [the surface without its Y atom and 3 F] + YF₂Cl + HF", "eV": {"r²SCAN+rVV10": 6.56, "HSE06-D3(BJ)": 5.91, "rev-vdW-DF2": 5.67, "RPBE": 3.56, "ωB97M-V": 6.65}, "agreement": "The 4 methods with dispersion agree on the sign, and span 0.98 eV, or 15% of r²SCAN+rVV10's value. RPBE, without dispersion, has the same sign as r²SCAN+rVV10."}, {"quantity": "energy of the whole removal from the bulk crystal", "definition": "[one Y atom's share of the bulk crystal] + HCl → YF₂Cl + HF", "eV": {"r²SCAN+rVV10": 4.81, "HSE06-D3(BJ)": 4.44, "rev-vdW-DF2": 4.19, "RPBE": 2.67, "ωB97M-V": 4.81}, "agreement": "The 4 methods with dispersion agree on the sign, and span 0.62 eV, or 13% of r²SCAN+rVV10's value. RPBE, without dispersion, has the same sign as r²SCAN+rVV10."}, {"quantity": "energy to take up the last ligand from another reagent", "definition": "[the starting surface] + SiCl₄ → [the surface with 1 Cl on its Y atom and 1 F fewer] + SiFCl₃", "eV": {"r²SCAN+rVV10": -0.43, "HSE06-D3(BJ)": -0.43, "rev-vdW-DF2": -0.32, "RPBE": -0.16, "ωB97M-V": -0.44}, "agreement": "The 4 methods with dispersion agree on the sign, and span 0.12 eV, or 28% of r²SCAN+rVV10's value. RPBE, without dispersion, has the same sign as r²SCAN+rVV10."}, {"quantity": "energy of the whole removal from this site by that reagent", "definition": "[the starting surface] + SiCl₄ → [the surface without its Y atom and 3 F] + YF₂Cl + SiFCl₃", "eV": {"r²SCAN+rVV10": 6.02, "HSE06-D3(BJ)": 5.48, "rev-vdW-DF2": 5.19, "RPBE": 3.1, "ωB97M-V": 6.13}, "agreement": "The 4 methods with dispersion agree on the sign, and span 0.94 eV, or 16% of r²SCAN+rVV10's value. RPBE, without dispersion, has the same sign as r²SCAN+rVV10."}], "states": {"about": "All of these are r²SCAN+rVV10's, unless a key names another method. An atom's number is its place in the cell, and a bonded neighbour is any atom within about 1.3 times the sum of the covalent radii. A slab's gap and edges are those of the whole thin slab at its k-points, surface states and underside included, so they aren't the material's own. Where a molecule has no bound empty level, its LUMO is a state of its box. The dipole is the whole cell's, and is positive where its positive end is on top. Numbers differ from state to state. Positions are those of the reacting atom, its ligands and their bonded neighbours, or of the atoms around a vacancy, with the vacuum along +z.", "each": [{"state": "the starting surface", "formula": "Y₃₆F₁₀₈", "bonded_neighbours_Å": {"Y27": "8 F at 2.22 to 2.46"}, "bonds_that_tie_it_to_the_surface_Å": {"Y27": [2.22, 2.22, 2.26, 2.27, 2.28, 2.32, 2.39, 2.46]}, "bader_charges_e": {"Y27": 2.43}, "gap_eV": {"r²SCAN+rVV10": 7.86, "HSE06-D3(BJ)": 9.2}, "band_edges_from_the_vacuum_eV": {"r²SCAN+rVV10": {"highest_filled": -9.48, "lowest_empty": -1.62}, "HSE06-D3(BJ)": {"highest_filled": -10.58, "lowest_empty": -1.39}}, "dipole_e_Å": 0.01, "positions_Å": "Y27 10.50 5.57 14.11; F57 12.57 6.51 14.15; F61 10.30 7.43 12.80; F67 8.23 6.51 14.16; F95 11.31 3.32 14.16; F101 11.38 5.33 11.98; F102 9.23 4.24 12.80; F124 10.25 7.39 15.37; F128 9.29 4.20 15.37"}, {"state": "the surface with 1 Cl on its Y atom and 1 F fewer", "formula": "Y₃₆ClF₁₀₇", "bonded_neighbours_Å": {"Y27": "F127 2.22, F102 2.24, F57 2.28, F61 2.28, F101 2.30, F95 2.33, F67 2.47, Cl144 2.73"}, "bonds_that_tie_it_to_the_surface_Å": {"Y27": [2.22, 2.24, 2.28, 2.28, 2.3, 2.33, 2.47]}, "ligands'_bonds_to_metal_atoms_Å": ["Cl: Cl144–Y11 2.74, Cl144–Y27 2.73"], "rise_from_its_starting_place_Å": -0.01, "bader_charges_e": {"Y27": 2.4, "Cl144": -0.75}, "gap_eV": {"r²SCAN+rVV10": 6.52, "HSE06-D3(BJ)": 7.43}, "band_edges_from_the_vacuum_eV": {"r²SCAN+rVV10": {"highest_filled": -8.31, "lowest_empty": -1.8}, "HSE06-D3(BJ)": {"highest_filled": -8.97, "lowest_empty": -1.54}}, "dipole_e_Å": -0.14, "positions_Å": "Y11 9.02 8.80 14.10; Y27 10.54 5.49 14.11; F57 12.61 6.44 14.06; F61 10.33 7.41 12.89; F67 8.29 6.53 14.21; F95 11.31 3.29 14.14; F101 11.36 5.31 11.97; F102 9.23 4.22 12.80; F127 9.29 4.15 15.36; Cl144 10.51 7.48 15.98"}, {"state": "HCl", "formula": "HCl", "bonded_neighbours_Å": {"H1": "Cl2 1.28"}, "bader_charges_e": {"H1": 0.29, "Cl2": -0.29}}, {"state": "HF", "formula": "HF", "bonded_neighbours_Å": {"H1": "F2 0.92"}, "bader_charges_e": {"H1": 0.72, "F2": -0.72}}, {"state": "the surface without its Y atom and 3 F", "formula": "Y₃₅F₁₀₅", "other_starts_relaxed_by_dft_lie_higher_by_eV": [0.08, 0.15], "bonded_neighbours_Å": {"F100": "Y27 2.15, Y29 2.22", "F60": "Y11 2.14, Y12 2.28", "F99": "Y12 2.16, Y26 2.18", "F124": "Y11 2.20, Y30 2.24", "F93": "Y25 2.17, Y27 2.21", "Y27": "F100 2.15, F96 2.20, F93 2.21, F103 2.22, F107 2.28, F125 2.28, F102 2.41", "Y11": "F60 2.14, F124 2.20, F70 2.23, F121 2.24, F64 2.25, F66 2.28, F57 2.48", "F56": "Y8 2.17, Y34 2.24"}, "gap_eV": {"r²SCAN+rVV10": 7.24, "HSE06-D3(BJ)": 8.47}, "dipole_e_Å": 0.33, "positions_Å": "Y11 9.01 8.77 13.99; Y27 9.16 2.35 14.03; F56 13.67 7.05 15.16; F60 10.40 7.58 12.88; F93 11.24 2.96 14.44; F99 11.41 5.34 11.85; F100 9.31 4.11 12.81; F124 8.19 6.81 14.54"}, {"state": "YF₂Cl", "formula": "YClF₂", "bonded_neighbours_Å": {"Y1": "F2 1.98, F3 1.98, Cl4 2.47"}, "bader_charges_e": {"Y1": 2.27, "F2": -0.76, "F3": -0.76, "Cl4": -0.76}, "homo_lumo_gap_eV": {"r²SCAN+rVV10": 5.08, "HSE06-D3(BJ)": 5.67}, "positions_Å": "Y1 8.06 7.57 8.42; F2 8.42 6.99 6.56; F3 6.69 6.57 9.43; Cl4 9.31 9.44 9.45"}, {"state": "YF₃", "formula": "YF₃", "bonded_neighbours_Å": {"Y1": "F2 1.99, F4 1.99, F3 1.99"}, "bader_charges_e": {"Y1": 2.32, "F4": -0.77}}, {"state": "SiCl₄", "formula": "SiCl₄", "bonded_neighbours_Å": {"Si1": "Cl3 2.02, Cl2 2.02, Cl5 2.02, Cl4 2.02"}, "bader_charges_e": {"Si1": 3.03, "Cl5": -0.76}}, {"state": "SiFCl₃", "formula": "SiCl₃F", "bonded_neighbours_Å": {"Si1": "F2 1.57, Cl3 2.01, Cl4 2.01, Cl5 2.01"}, "bader_charges_e": {"Si1": 3.14, "F2": -0.86, "Cl5": -0.76}}]}, "run_times": ["r²SCAN+rVV10 relaxation in our DFT code, with the learned potential PET-MAD choosing the steps, 8 runs (140 to 144 atoms): 48 to 159 s each on 16 vCPUs (AMD EPYC, Intel Xeon).", "r²SCAN+rVV10 single point in our DFT code, with a search for lower electronic states, 8 runs (140 to 144 atoms): 97 to 138 s each on 16 vCPUs (AMD EPYC).", "search for low forms with the learned potential PET-MAD and D3(BJ), 5 runs (140 to 144 atoms): 2,013 to 5,103 s each on 16 vCPUs (AMD EPYC).", "search for low forms with the learned potential PET-MAD and D3(BJ) (144 atoms): 2,673 s on 32 vCPUs (AMD EPYC).", "rev-vdW-DF2 single point in our DFT code, with a search for lower electronic states, 4 runs (140 to 144 atoms): 47 to 113 s each on 16 vCPUs (AMD EPYC).", "RPBE single point in our DFT code, with a search for lower electronic states, 4 runs (140 to 144 atoms): 35 to 85 s each on 16 vCPUs (AMD EPYC).", "HSE06-D3(BJ) single point in our DFT code, with a search for lower electronic states, 3 runs (140 to 144 atoms): 19 to 22 s each on one H200.", "ωB97M-V single point in our DFT code, with a search for lower electronic states, 3 runs (140 to 144 atoms): 54 to 69 s each on one H200.", "search for a molecule's low forms with the learned potential OrbMol-v2, 6 runs (2 to 5 atoms): 9 to 18 s each on 8 vCPUs (AMD EPYC, Intel Xeon).", "r²SCAN+rVV10 relaxation of a molecule in our DFT code, with the learned potential OrbMol-v2 choosing the steps, 6 runs (2 to 5 atoms): 12 to 24 s each on 16 vCPUs (AMD EPYC).", "r²SCAN+rVV10 single point of a molecule in our DFT code, with a search for lower electronic states, 6 runs (2 to 5 atoms): 31 to 46 s each on 8 vCPUs (AMD EPYC).", "rev-vdW-DF2 single point of a molecule in our DFT code, with a search for lower electronic states, 6 runs (2 to 5 atoms): 18 to 31 s each on 8 vCPUs (AMD EPYC).", "RPBE single point of a molecule in our DFT code, with a search for lower electronic states, 6 runs (2 to 5 atoms): 9 to 19 s each on 8 vCPUs (AMD EPYC).", "HSE06-D3(BJ) single point of a molecule in our DFT code, with a search for lower electronic states, 6 runs (2 to 5 atoms): 17 to 42 s each on 8 vCPUs (AMD EPYC, Intel Xeon).", "ωB97M-V single point of a molecule in our DFT code, with a search for lower electronic states, 6 runs (2 to 5 atoms): 60 to 103 s each on 8 vCPUs (AMD EPYC).", "HSE06-D3(BJ) single point in our DFT code, with a search for lower electronic states (140 atoms): 21 s on one H100.", "ωB97M-V single point in our DFT code, with a search for lower electronic states (140 atoms): 56 s on one H100.", "r²SCAN+rVV10 single point of the bulk crystal in our DFT code, with a search for lower electronic states (16 atoms): 11 s on 16 vCPUs (AMD EPYC).", "rev-vdW-DF2 single point of the bulk crystal in our DFT code, with a search for lower electronic states (16 atoms): 7 s on 16 vCPUs (AMD EPYC).", "RPBE single point of the bulk crystal in our DFT code, with a search for lower electronic states (16 atoms): 6 s on 16 vCPUs (AMD EPYC).", "HSE06-D3(BJ) single point of the bulk crystal in our DFT code, with a search for lower electronic states (16 atoms): 19 s on one H100.", "ωB97M-V single point of the bulk crystal in our DFT code, with a search for lower electronic states (16 atoms): 21 s on one H100."]}